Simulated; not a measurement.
{"formula": "V2O3F3", "space_group": "P1", "property": "band gap and magnetic moments under pressure", "method": {"name": "r²SCAN+U (U = 1 eV on V), from cells of slightly less and more volume with the shape and atoms relaxed, at 0 K", "program": "dft", "known_error": "In our tests of r²SCAN on nine mostly stiff crystals without moments, the gap's dE/d ln V was on average 1.0 eV from the measured one and its dE/dP 7 meV per GPa, though a soft crystal's error per GPa can be many times that, and those tests say nothing of a magnet's slopes."}, "notes": ["The remaining notes are on the crystal's structure and ground state.", "r²SCAN+U can choose the wrong magnetic order, or give one to a crystal that really has none.", "A U can give moments to a compound with one d electron that really has none, as it does the metal SrVO₃, and VO₂, whose ions really pair."], "caution": "Some of these results are doubtful; see the notes after them.", "values": {"gap_slope_with_pressure_meV_per_GPa": -11.6, "gap_slope_with_log_volume_eV": 0.26, "least_direct_gap_slope_with_log_volume_eV": 0.17, "log_moment_slope_with_log_volume": 0.41, "hydrostatic_bulk_modulus_GPa": 22.8}, "structure": {"cell": {"a": 5.11, "b": 5.175, "c": 5.269, "alpha": 60.15, "beta": 88.24, "gamma": 59.7}, "sites": [["V", "1a", 0, 0, 0], ["V", "1a", 0.4961, 0.9881, 0.5217], ["O", "1a", 0.146, 0.0537, 0.2204], ["O", "1a", 0.2335, 0.064, 0.7147], ["O", "1a", 0.7937, 0.9183, 0.7086], ["F", "1a", 0.3146, 0.4781, 0.2035], ["F", "1a", 0.6366, 0.4939, 0.7181], ["F", "1a", 0.7194, 0.8965, 0.2228]], "relaxed_in": "r²SCAN+U (U = 1 eV on V)", "starting_structure": "a calculated one from the Materials Project"}, "ground_state": {"method": "r²SCAN+U", "program": "dft", "energy_above_hull_meV_per_atom": 23, "band_gap_eV": 1.5, "magnetic_order": "antiferromagnetic"}, "notes_on_the_results": {"notes": ["With 2% less and more volume (steps of 0.02 in ln V), and the shape and atoms relaxed, in the same magnetic order, the pressure changes by +0.49 and −0.43 GPa, which is a bulk modulus of 22.8 GPa. Each 1% of volume changes a by 0.50%, b by 0.54% and c by 0.18%, and the angles too.", "The r²SCAN+U gap changes by −6 meV when squeezed and by +5 meV when stretched, so dE/d ln V is 0.26 eV and dE/dP is −11.6 meV per GPa.", "The least direct gap changes by −4 meV when squeezed and by +2 meV when stretched, so its dE/d ln V is 0.17 eV and its dE/dP is −7.4 meV per GPa.", "The integral of the spin density's size, which is 0.20 μB per atom, changes by −0.78% when squeezed and by +0.84% when stretched, so d ln m/d ln V is 0.41.", "A slope of under 1 eV in the volume is within the method's error, so even its sign is unsure.", "The remaining notes are on the crystal's structure and ground state.", "Another structure of this formula, one from the Materials Project in space group P1 too but with its atoms arranged differently, lies 11 meV per atom below the crystal."]}, "run_times": {"this_property": ["r²SCAN+U relaxation in a fixed cell, 9 runs (16 atoms, 192 k-points, spin-polarised): from 97 s to 3.0 min (both of those: 5 steps) on 16 vCPUs (Intel Xeon), summing to 17 min.", "r²SCAN+U single point with band energies, 3 runs (16 atoms, 192 k-points, bands at 76 k-points, spin-polarised): 38 to 60 s each on 16 vCPUs (Intel Xeon), summing to 2.5 min.", "Together these used 5.2 vCPU-hours."]}}